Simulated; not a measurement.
{"formula": "Cs2PrSmSe4", "space_group": "P2/m", "property": "electric field gradients and quadrupole couplings", "method": {"name": "r²SCAN+rVV10", "program": "our DFT code", "known_error": "In our tests on 74 crystals, 83 quadrupole couplings of various elements lay typically 10% from the measured ones, and within 25% four times in five, though small ones can be far off."}, "notes": ["The gradients are for atoms at rest. Vzz is the tensor's principal value of largest size. A coupling is the size of eQVzz/h, for the isotope's tabulated quadrupole moment Q (Stone, IAEA, INDC(NDS)-0833, 2021). A site's number counts its element's sites in the structure's order.", "Any hyperfine field from the 4f moments of Pr and Sm is left out.", "The remaining notes are on the crystal's structure and ground state.", "Pr and Sm are calculated as trivalent, with their 4f electrons held in the core, so those moments and levels are left out. Their PAW files are pslibrary's, regenerated with an added f projector that was set by agreement with VASP.", "Sm's empty 4f level may really lie below the conduction band, and narrow the gap.", "The gap in r²SCAN+rVV10 is usually too narrow, unless a real 4f level lies inside it."], "caution": "Some of these results are doubtful; see the notes after them.", "structure": {"cell": {"a": 7.513, "b": 4.339, "c": 8.71, "beta": 106.69}, "sites": [["Cs", "1a", 0, 0, 0], ["Cs", "1e", 0.5, 0.5, 0], ["Pr", "1f", 0, 0.5, 0.5], ["Sm", "1g", 0.5, 0, 0.5], ["Se", "2m", 0.2356, 0, 0.6929], ["Se", "2n", 0.2745, 0.5, 0.3091]], "relaxed_in": "r²SCAN+rVV10", "starting_structure": "a calculated one from the Alexandria database"}, "values": {"sites": {"Cs1": {"Vzz_1e21_V_per_m2": -12.6, "asymmetry": 0.04, "Vzz_axis": "at 44° to its shortest bond (to Se)", "isotope": "133Cs", "quadrupole_coupling_size_MHz": 1.04, "highest_NQR_line_MHz": 0.224}, "Cs2": {"Vzz_1e21_V_per_m2": -13.4, "asymmetry": 0.04, "Vzz_axis": "at 43° to its shortest bond (to Se)", "isotope": "133Cs", "quadrupole_coupling_size_MHz": 1.11, "highest_NQR_line_MHz": 0.237}, "Pr": {"Vzz_1e21_V_per_m2": null}, "Sm": {"Vzz_1e21_V_per_m2": null}, "Se1": {"Vzz_1e21_V_per_m2": 0.81, "asymmetry": 0.71}, "Se2": {"Vzz_1e21_V_per_m2": -0.87, "asymmetry": 0.91}}}, "ground_state": {"method": "r²SCAN+rVV10", "program": "our DFT code", "energy_above_hull_meV_per_atom": 3, "magnetic_order_without_4f_moments": "none"}, "notes_on_the_results": {"notes": ["In 10²¹ V/m², Vzz comes out as +3.43 (asymmetry 0.22) at Pr and +2.91 (asymmetry 0.17) at Sm. That isn't given as a value, since the 4f electrons are frozen as a round shell, which leaves out their own gradient.", "Where the asymmetry is near 1, Vzz's sign and axis say little."]}, "run_times": {"this_property": ["Our DFT code, r²SCAN+rVV10 single point with electric field gradients (8 atoms, 140 k-points): 34 s on 4 vCPUs (Intel Xeon)."]}}